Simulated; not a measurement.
{"formula": "MgTi2O4", "space_group": "I4_1/a", "property": "surface energy and band edges", "of": {"face": "(1 1 0)", "termination": "half a plane of Mg, with O at 0.93 Å beneath it as cut"}, "method": {"name": "r²SCAN+U (U = 1.4 eV on Ti) on a slab", "program": "dft", "known_error": "Magnets with a gap are untested, and on ten faces of other crystals ionisation energies were on average 0.8 eV too low in r²SCAN and 0.4 eV off in HSE06, and up to 1.7 and 1.1 too low. No slab in those tests had a U."}, "notes": ["The slab was started in the crystal's magnetic order, and no other was tried at the face.", "The band edges are the crystal's own, and leave out the face's states in the gap.", "The moments are sizes, for each element's outermost atoms, however deep those lie. Each is within a sphere whose radius is about 0.4 of its atom's shortest bond, so a change in that bond at the face changes the value by that alone.", "The cut leaves half of one plane on each side, and a face that ends in a whole plane can have very different values.", "The cut breaks 10.9 Ti–O (2.00 to 2.10 Å) and 5.4 Mg–O (1.99 Å) bonds per nm², for the two new faces together.", "The slab is bare and stoichiometric. A learned potential (PET-OMat) chose its cut and starting positions, from which r²SCAN+U relaxed it, with its middle held. A reconstruction may have been missed.", "The remaining notes are on the crystal's structure and ground state.", "r²SCAN+U can choose the wrong magnetic order, or give one to a crystal that really has none.", "A U can give moments to a compound with one d electron that really has none, as it does the metal SrVO₃, and VO₂, whose ions really pair.", "With a U, an order of the d orbitals can distort a crystal far more than it really does."], "caution": "Some of these results are doubtful; see the notes after them.", "values": {"surface_energy_J_per_m2": 1.41, "ionisation_energy_eV": 4.08, "electron_affinity_eV": 3.13, "gap_at_face_eV": 0.69, "filled_surface_states_above_valence_top_eV": 0.27, "tensile_surface_stress_averaged_over_directions_N_per_m": 0.6, "outer_atoms_move_out_from_slab_middle_A": {"Mg": -0.02}, "moment_within_spheres_of_topmost_atoms_μB": {"Ti": {"least": 0.07, "greatest": 0.67}}, "their_moment_within_spheres_in_the_crystal_μB": {"Ti": 0.66}}, "structure": {"origin_choice": 2, "cell": {"a": 6.038, "c": 8.625}, "sites": [["Mg", "4a", 0, 0.25, 0.125], ["Ti", "8d", 0, 0, 0.5], ["O", "16f", 0.0116, 0.0211, 0.7442]], "relaxed_in": "r²SCAN+U (U = 1.4 eV on Ti)", "starting_structure": "a calculated one from the Materials Project", "slab": {"atoms": 140, "thickness_A": 21.3, "surface_cell": {"a": 8.63, "b": 8.54, "gamma": 90.0}}}, "ground_state": {"method": "r²SCAN+U", "program": "dft", "energy_above_hull_meV_per_atom": 0, "magnetic_order": "antiferromagnetic"}, "notes_on_the_results": {"notes": ["A calculation of the band edges in HSE06 failed.", "In the slab's middle, the orbitals that have a U started from the crystal's own filling. Near its faces they went on from a thinner slab's, which had started from that too. The free atoms were slightly shaken. Some or all of the outer Ti ions ended in another filling than the crystal's. The outer ions' other fillings weren't searched, and one may lie lower.", "Another cut of this face, which the learned potential puts about as low or lower, wasn't calculated to the end or failed a check.", "The remaining notes are on the crystal's structure and ground state.", "The crystal's relaxation began in space group Fd-3m with 14 atoms in the primitive cell, and didn't keep that symmetry."]}, "run_times": {"this_property": ["The learned potential PET-OMat, first guess at the structure, which DFT may not use (28 atoms): 9 s on 4 vCPUs (Intel Xeon).", "The learned potential PET-OMat, screening and relaxations of candidate slabs, 4 runs: from 88 s (at most 96 atoms, 1 face) to 8.2 min (at most 200 atoms, 8 faces) on 16 vCPUs, summing to 15 min.", "r²SCAN+U single point, with its SCF unconverged, 3 runs (140 atoms, spin-polarised, cell with vacuum): from 53 min (15 k-points) to 3.0 h (16 k-points) on 32 vCPUs, summing to 5.3 h.", "r²SCAN+U single point, out of memory, 3 runs (140 atoms, spin-polarised, cell with vacuum): from 16 s (15 k-points) to 12 min (54 k-points) on 32 vCPUs, summing to 13 min.", "r²SCAN+U relaxation in a fixed cell, 4 runs (spin-polarised): from 8.9 min (28 atoms, 128 k-points, 6 steps) to 1.7 h (84 atoms, 9 k-points, cell with vacuum, 14 steps) on 16 vCPUs (AMD EPYC), summing to 2.3 h.", "r²SCAN+U relaxation in a fixed cell, 4 runs (spin-polarised, cell with vacuum): from 1.7 h (140 atoms, 9 k-points, 8 steps) to 5.0 h (84 atoms, 12 k-points, 15 steps) on 32 vCPUs (AMD EPYC), summing to 12 h.", "r²SCAN+U single point, 10 runs (spin-polarised): from 38 s (28 atoms, 100 k-points) to 54 min (84 atoms, 16 k-points, cell with vacuum) on 16 vCPUs, summing to 2.0 h.", "r²SCAN+U single point, 4 runs (spin-polarised, cell with vacuum): from 41 min (140 atoms, 16 k-points) to 1.9 h (140 atoms, 15 k-points) on 32 vCPUs, summing to 5.1 h.", "r²SCAN+U single point with band energies, 2 runs (140 atoms, spin-polarised, cell with vacuum): 69 min (16 k-points, bands at 20 k-points) and 2.0 h (15 k-points, bands at 17 k-points) on 32 vCPUs.", "r²SCAN+U single point with band energies (28 atoms, 32 k-points, bands at 1 k-point, spin-polarised): 59 s on 4 vCPUs (AMD EPYC).", "r²SCAN+U single point with band energies (28 atoms, 64 k-points, bands at 1 k-point, spin-polarised): 24 s on 16 vCPUs (AMD EPYC).", "HSE06 single point with band energies (28 atoms, 32 k-points, bands at 3 k-points, spin-polarised): 13 min on 16 vCPUs (AMD EPYC).", "HSE06 single point, with its SCF unconverged, 4 runs (84 atoms, spin-polarised, cell with vacuum): from 11 min (6 k-points) to 23 min (4 k-points) on 32 vCPUs (AMD EPYC), summing to 68 min.", "r²SCAN+U relaxation in a fixed cell, with its SCF unconverged, 2 runs (spin-polarised, cell with vacuum): 13 min (56 atoms, 16 k-points) and 26 min (84 atoms, 12 k-points) on 16 vCPUs (AMD EPYC).", "Together these used 943 vCPU-hours.", "These runs were for 6 cuts of its faces together."]}}